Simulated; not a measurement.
{"formula": "SrTeO4", "space_group": "Pbcn", "property": "point defect", "of": {"defect": "interstitial H"}, "method": {"name": "DD-RSH-CAM supercell at one k-point, with the atoms held where r²SCAN left them after a search in PBEsol, and corrected for its size", "program": "VASP 6.6.1, with our DFT code for the band gap and the permittivities, and pydefect 0.10.1 for the correction", "known_error": "This sort of defect wasn't checked systematically, but donors' levels deeper than 0.1 eV were 0.4 eV from measured ones on average, and anion vacancies' 0.2 eV."}, "notes": ["Charges from +1 to −1 were calculated, in a supercell of 96 atoms whose images lie 11.2 Å apart. There, at one mean-value k-point, away from Γ, VASP relaxed twelve defect structures with PBEsol, and then, with r²SCAN, the best at each charge that the defect held. A relaxation stops, often at its first step in the second functional, once it is predicted to gain under 4 meV more in the first or 8 meV in the second, and that gain is counted. One that runs out of steps may have up to 50 meV left. The size correction (after Kumagai and Oba) uses a static permittivity of 7.2 to 12.7 by axis.", "VASP then ran DD-RSH-CAM on three of the defect's structures and on the perfect cell, with the atoms held. Those are the states that were stable in r²SCAN or might become so, and the hybrid hasn't tested any other charge. The valence-band top is the perfect cell's highest level, moved by r²SCAN's step from its k-point to the true top, and the gap of 6.5 eV is DD-RSH-CAM's by our DFT code. These values leave out spin–orbit coupling, which hardly changes the ground state's gap. DD-RSH-CAM's share of exact exchange falls from 100% at short range to 32% at long range, which is the inverse of the crystal's electronic permittivity, and is half way between at 0.3 Å.", "Only its likeliest places were calculated, so a lower one may have been missed. Only the nearest neighbours are listed, so longer bonds may be left out.", "In our tests on nine oxides of Zn, Cd or main-group metals, DD-RSH-CAM's gap was always wider than the measured one, by 0.7 eV on average. So this gap may be too wide, and levels may lie nearer one edge or both than is given.", "The remaining notes are on the crystal's structure and ground state.", "The gap in r²SCAN is typically 20 to 30% too narrow, by our tests."], "caution": "Some of these results are doubtful; see the notes after them.", "structure": {"cell": {"a": 5.6, "b": 13.15, "c": 5.03}, "sites": [["Sr", "4c", 0, 0.1664, 0.25], ["Te", "4c", 0, 0.4302, 0.25], ["O", "8d", 0.1874, 0.4577, 0.5724], ["O", "8d", 0.2143, 0.3333, 0.1314]], "relaxed_in": "r²SCAN", "starting_structure": "a measured one from the Crystallography Open Database"}, "values": {"host_band_gap_eV": 6.53, "stable_charges": [1, -1], "transition_levels": [{"charges": "+1/-1", "above_valence_band_eV": 4.88, "below_conduction_band_eV": 1.66}]}, "ground_state": {"method": "r²SCAN", "program": "our DFT code", "energy_above_hull_meV_per_atom": 0, "magnetic_order": "none"}, "notes_on_the_results": {"notes": ["As the Fermi level rises through the gap, the defect's charge goes from +1 to −1. (+1/−1) lies 4.88 eV above the valence-band top and 1.66 eV below the conduction-band bottom. It takes more than one electron at once (negative U), and there the charge 0 lies 0.43 eV higher.", "Counting from the valence-band top, the study from r²SCAN's energies, in HSE06's gap of 4.3 eV, has (+1/−1) at 3.22 eV. That puts (+1/−1) 1.10 eV below HSE06's conduction-band bottom.", "At a charge of +1, it has 1 O at 1.02 Å. At a charge of −1, it has 1 O at 0.98 Å, and one O atom has moved 0.8 Å towards it.", "At a charge of −1, DD-RSH-CAM leaves a force of 1.7 eV/Å, net of any in the perfect cell, on an atom, so that state might gain up to some tenths of an eV by relaxing."]}, "run_times": {"this_property": ["Our DFT code, r²SCAN DFPT permittivity and Born charges with their ground state (24 atoms, 24 k-points, further k-points of its own for the field's response): 30 s on 16 vCPUs (AMD EPYC).", "Our DFT code, RPA@r²SCAN dielectric matrix at one q-point with its ground state (24 atoms, 2 k-points, 1,545 empty bands, 150 eV screening cutoff): 43 s on 16 vCPUs (AMD EPYC).", "Our DFT code, DD-RSH-CAM single point (24 atoms, 18 k-points): 82 s on 16 vCPUs (AMD EPYC).", "Our DFT code, DD-RSH-CAM's screened stand-in single point with band energies (24 atoms, 18 k-points, bands at 1 k-point): 93 s on 16 vCPUs (AMD EPYC).", "Our DFT code, r²SCAN single point (24 atoms, 24 k-points): 13 s on 4 vCPUs (Intel Xeon 6975P-C).", "Our DFT code, HSE06 single point with band energies (24 atoms, 18 k-points, bands at 1 k-point): 83 s on 16 vCPUs (AMD EPYC).", "Our DFT code, r²SCAN single point with band energies (24 atoms, 64 k-points, bands at 4 k-points): 21 s on 4 vCPUs (AMD EPYC).", "Our DFT code, r²SCAN DFPT Γ-point phonons, permittivity and Born charges with their ground state (24 atoms, 24 k-points, further k-points of its own for the field's response): 5.6 min on 4 vCPUs (Intel Xeon Platinum 8259CL).", "pydefect, finite-size charge corrections, 14 runs: 2 to 4 s each on 4 vCPUs (AMD EPYC), summing to 40 s.", "Its runs, timed or not, include those on the perfect crystal, and the semilocal search for the defect's structures."]}}